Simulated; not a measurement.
{"formula": "Ti4AuSbN2", "space_group": "P-6m2", "property": "Bader charges", "method": {"name": "r²SCAN, with Bader's analysis of the density", "program": "our DFT code", "known_error": "In our tests on over 100 crystals, our DFT code's and VASP's mean charges of an element differed by 0.01 e in the median, and by about 0.3 e at most, in perchlorates, where our DFT code's match a calculation with all the electrons."}, "notes": ["Sites are numbered by element in the order of the structure's list, and are given only where an element's atoms differ by 0.05 e or more.", "A Bader charge is not an oxidation state: in a salt it's usually smaller, and in an alloy it also counts how the atoms share the space.", "Our own script averages the atoms' charges, and gives any maximum of the density on a bond between two like atoms of a non-metal or metalloid to those atoms.", "Electrons between the atoms, as in an electride, count as an atom's unless the density has a maximum there.", "The values leave out spin–orbit coupling."], "caution": "The crystal's structure or ground state is in some doubt; see the notes after the results.", "structure": {"cell": {"a": 3.132, "c": 13.103}, "sites": [["Ti", "2g", 0, 0, 0.3317], ["Ti", "2h", "1/3", "2/3", 0.1668], ["Au", "1a", 0, 0, 0], ["Sb", "1d", "1/3", "2/3", 0.5], ["N", "2i", "2/3", "1/3", 0.248]], "relaxed_in": "r²SCAN", "starting_structure": "a calculated one from the Open Quantum Materials Database"}, "values": {"mean_charges_e": {"Ti": 1.52, "Au": -1.23, "Sb": -0.96, "N": -1.94}, "charges_of_unlike_sites_e": {"Ti1": 1.44, "Ti2": 1.6}, "mean_basin_volumes_Å3": {"Ti": 9.6, "Au": 24.4, "Sb": 24.6, "N": 12.0}}, "ground_state": {"method": "r²SCAN", "program": "our DFT code", "energy_above_hull_meV_per_atom": 121, "magnetic_order": "ferromagnetic", "kind_of_order_is_decided_in_this_method": false}, "notes_on_the_results": {"notes": ["The remaining notes are on the crystal's structure and ground state.", "The magnetic order is undecided, since the lowest states are too close to rank with confidence. DFT often gives a metal weak moments that the real one lacks, so this one's may not be real."]}, "run_times": {"this_property": ["Our DFT code, r²SCAN single point with Bader charges (8 atoms, 1,024 k-points, spin-polarised): 2.7 min on 4 vCPUs (Intel Xeon)."]}}